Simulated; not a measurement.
{"formula": "Rh5Zn4Si", "space_group": "P4/mmm", "property": "relaxed structure and formation energy", "method": {"name": "r²SCAN", "program": "dft", "known_error": "On alloys and other crystals with few anions or none in our tests, it missed measured formation enthalpies by 0.05 eV per atom and volumes by 1.5% on average. Its competing phases and elements may have used any of our builds. Put on one zero, their energies agreed within 0.13 meV per atom in nine of ten, but about one magnetic run in fifty ended in another state."}, "notes": ["A learned potential took the relaxation's first steps, and DFT finished it. No distortion of lower symmetry was looked for, except any that an order of spins or orbitals brings, so the crystal may be unstable against one.", "The hull is built from a list of measured and predicted phases of these elements, in the same method. Most of those were relaxed by a learned potential and then loosely by DFT, which in a few left the potential's cell as it was.", "In our tests the cohesive energies of 22 transition metals missed by 0.4 eV per atom on average, and a compound carries its elements' errors in proportion.", "The states at the Fermi level are averaged over about 0.1 eV.", "A label such as Rh1 counts that element's sites, in the structure's order.", "The formation energy is relative to fcc Rh, hcp Zn and diamond Si.", "Our list of phases has no other structure of this formula, so none was compared."], "structure": {"cell": {"a": 2.955, "c": 15.019}, "sites": [["Rh", "1a", 0, 0, 0], ["Rh", "2g", 0, 0, 0.2012], ["Rh", "2g", 0, 0, 0.4086], ["Zn", "2h", 0.5, 0.5, 0.1002], ["Zn", "2h", 0.5, 0.5, 0.298], ["Si", "1d", 0.5, 0.5, 0.5]], "relaxed_in": "r²SCAN", "before_relaxation": {"source": "a calculated one from the Alexandria database", "space_group": "P4/mmm", "cell": {"a": 2.985, "c": 15.263}, "sites": [["Rh", "1a", 0, 0, 0], ["Rh", "2g", 0, 0, 0.2015], ["Rh", "2g", 0, 0, 0.4093], ["Zn", "2h", 0.5, 0.5, 0.1002], ["Zn", "2h", 0.5, 0.5, 0.2983], ["Si", "1d", 0.5, 0.5, 0.5]]}}, "values": {"formation_energy_eV_per_atom": -0.571, "energy_above_hull_meV_per_atom": 49, "cohesive_energy_eV_per_atom": 4.35, "band_gap_eV": 0.0, "states_at_fermi_level_per_eV_per_atom": 0.31, "unenhanced_sommerfeld_coefficient_mJ_per_K2_per_mol_of_atoms": 0.72, "density_g_per_cm3": 10.18, "volume_Å3_per_atom": 13.11, "magnetic_order": "none", "dimensions_of_bonding": 3, "is_polar": false, "nearest_neighbours_Å": {"Rh–Si": 2.5, "Rh–Zn": 2.55}, "neighbours": {"Rh1": "8 Zn at 2.58 Å and 6 Rh (4 at 2.95 and 2 at 3.02 Å)", "Rh2": "8 Zn (4 at 2.55 and 4 at 2.58 Å) and 6 Rh (4 at 2.95, 1 at 3.02 and 1 at 3.12 Å)", "Rh3": "4 Si at 2.50 Å, 4 Zn at 2.67 Å and 6 Rh (1 at 2.74, 4 at 2.95 and 1 at 3.12 Å)", "Zn1": "8 Rh at 2.58 Å and 6 Zn (4 at 2.95, 1 at 2.97 and 1 at 3.01 Å)", "Zn2": "8 Rh (4 at 2.55 and 4 at 2.67 Å), 5 Zn (4 at 2.95 and 1 at 2.97 Å) and 1 Si at 3.03 Å", "Si": "8 Rh at 2.50 Å, 4 Si at 2.95 Å and 2 Zn at 3.03 Å"}, "lowest_mixture_of_other_formulas": [{"formula": "Rh6Zn5Si", "space_group": "Immm", "share_of_atoms": 0.6, "formation_energy_eV_per_atom": -0.595, "structure_is_by_analogy": true}, {"formula": "Rh4Zn3Si", "space_group": "R-3m", "share_of_atoms": 0.4, "formation_energy_eV_per_atom": -0.657, "structure_is_by_analogy": true}], "energy_above_that_mixture_meV_per_atom": 49}, "notes_on_the_results": {"notes": ["The relaxed crystal is itself among the listed phases, one from Alexandria.", "No lower state came from starting with parallel spins."]}, "run_times": {"relaxation_and_ground_state": ["The learned potential PET-MAD, first guess at the structure, which DFT may not use (10 atoms): 13 s on 4 vCPUs (AMD EPYC).", "r²SCAN single point, 5 runs (10 atoms): from 9 s (288 k-points, light settings) to 16 s (288 k-points, spin-polarised, light settings) on 4 vCPUs (AMD EPYC), summing to 70 s.", "r²SCAN relaxation (10 atoms, 324 k-points, 5 steps): 9 s on 16 vCPUs (AMD EPYC).", "r²SCAN single point with band energies (10 atoms, 507 k-points, bands at 169 k-points): 12 s on 16 vCPUs (AMD EPYC).", "Together these used 11 vCPU-minutes."]}}